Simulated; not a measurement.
{"formula": "In4Te3", "space_group": "Pnnm", "property": "effective masses", "method": {"name": "r²SCAN+rVV10 without spin–orbit coupling or phonons, as the bare bands' conductivity masses, averaged over each edge's carriers at 300 K", "program": "The DFT code and BoltzTraP2 26.3.1", "known_error": "In our tests against HSE06 with spin–orbit coupling, r²SCAN's mean masses were 8% off for the electrons of 12 semiconductors and 13% off for the holes of nine, which were mostly too light."}, "notes": ["A carrier's mass is the harmonic mean over directions.", "The distance to the next band is the least at one k-point, among the states within 0.1 eV of the edge.", "Spin–orbit coupling on its heavy atoms can change the masses markedly."], "caution": "The crystal's structure or ground state is in some doubt; see the notes after the results.", "values": {"electron_mass_mₑ": 0.19, "electron_masses_by_direction_mₑ": {"along a": 0.18, "along b": 0.2, "along c": 0.2}, "electron_density_of_states_mass_mₑ": 0.23, "effective_density_of_conduction_states_at_300_K_per_cm3": 2.9e+18, "conduction_bottom_at": "Γ", "distance_to_the_next_conduction_band_eV": 0.14, "hole_mass_mₑ": 0.21, "hole_masses_by_direction_mₑ": {"along b": 0.095, "along c": 0.45, "along a": 0.67}, "hole_density_of_states_mass_mₑ": 0.37, "effective_density_of_valence_states_at_300_K_per_cm3": 5.7e+18, "valence_top_at": "Γ", "distance_to_the_next_valence_band_eV": 0.2}, "structure": {"cell": {"a": 12.838, "b": 15.713, "c": 4.454}, "sites": [["In", "4g", 0.0257, 0.1852, 0], ["In", "4g", 0.1063, 0.4292, 0], ["In", "4g", 0.1456, 0.0375, 0], ["In", "4g", 0.1554, 0.7145, 0], ["Te", "4g", 0.3525, 0.4241, 0], ["Te", "4g", 0.3598, 0.0961, 0], ["Te", "4g", 0.3628, 0.7758, 0]], "relaxed_in": "r²SCAN+rVV10", "starting_structure": "a measured one from the Crystallography Open Database"}, "ground_state": {"method": "r²SCAN+rVV10", "program": "dft", "energy_above_hull_meV_per_atom": 0, "magnetic_order": "none"}, "notes_on_the_results": {"notes": ["The remaining notes are on the crystal's structure and ground state.", "The ground state's band edges weren't searched for again with spin–orbit coupling, so its gap with that may be too wide.", "In r²SCAN+rVV10, a gap as narrow as this crystal's is often half the real one, or less."]}, "run_times": {"this_property": ["r²SCAN+rVV10 single point with band energies, 7 runs (28 atoms, 24 k-points): from 13 s (bands at 1 k-point) to 2.6 min (bands at 247 k-points) on 16 vCPUs (AMD EPYC), summing to 11 min.", "BoltzTraP2, band interpolation and Boltzmann transport (28 atoms, 8 bands, 585 irreducible k-points): 6 s on 4 vCPUs (AMD EPYC).", "Together these used 3.0 vCPU-hours."]}}